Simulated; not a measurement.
{"formula": "BiCuOSe", "space_group": "P4/nmm", "property": "Seebeck coefficient against doping and temperature", "of": {"carriers": "holes"}, "method": {"name": "Boltzmann equation at a constant relaxation time, on r²SCAN's bands with spin–orbit coupling", "program": "The DFT code and BoltzTraP2 26.3.1", "known_error": "In our tests on 18 doped crystals with gaps under 1 eV in r²SCAN, it missed 76 measured coefficients by 24 μV/K in the median, and nine in ten by under 100. Our checks add no k-points between the lines that a note describes, so a value can occasionally be off by several times what they show, above all where many bands cross near an edge, as in a supercell."}, "notes": ["The undoped values hang on the gap, and the coefficient above all on the assumption that electrons and holes have the same relaxation time.", "Each mass is that of one parabolic band with as many holes and the same conductivity or Seebeck coefficient. Those are of the holes alone, and count the undoped crystal's own among them.", "The values without an axis are for grains of all orientations side by side.", "While one sign of carrier conducts, the coefficient depends on how the relaxation time changes with energy, and not on its length. The second set of values has scattering in proportion to the density of states, which in doped crystals missed measurements by more, nearly always falling short, and sometimes had the wrong sign.", "Doping only moves the Fermi level in the static crystal's bands, which is crude at 10²¹ per cm³. Phonon drag and polarons are left out, and whether the crystal can be so doped or so heated isn't calculated.", "The remaining notes are on the crystal's structure and ground state.", "The ground state's two gaps alone don't show whether spin–orbit coupling has inverted the bands.", "r²SCAN puts Cu's and Ag's filled d levels too high, so such a compound's gap is typically 0.6 to 1.1 eV too narrow, and can close.", "With spin–orbit coupling a gap in r²SCAN is usually too narrow, unless the bands are inverted, so it needn't be nearer the real one than the gap without."], "caution": "Some of these results are doubtful; see the notes after them.", "values": {"net_doping_per_cm3": [1e+18, 1e+19, 1e+20, 1e+21], "seebeck_coefficient_microvolt_per_K": {"300 K": [435, 461, 274, 111], "600 K": [-104, 29, 328, 166], "900 K": [-114, -94, 135, 195]}, "seebeck_coefficient_with_scattering_by_density_of_states_microvolt_per_K": {"300 K": [-393, 190, 167, 53], "600 K": [-149, -182, -165, 118], "900 K": [-110, -116, -159, 34]}, "seebeck_coefficient_by_axis_microvolt_per_K": {"a": {"300 K": [437, 462, 275, 115], "600 K": [-114, 20, 332, 171], "900 K": [-118, -98, 132, 201]}, "c": {"300 K": [427, 456, 267, 91], "600 K": [-29, 87, 305, 128], "900 K": [-74, -50, 156, 149]}}, "conductivity_over_relaxation_time_1e18_per_ohm_m_s": {"300 K": [0.044, 0.33, 3.2, 24], "600 K": [0.93, 0.79, 2.2, 19], "900 K": [3.4, 3.2, 3.0, 16]}, "conductivity_over_relaxation_time_by_axis_1e18_per_ohm_m_s": {"a": {"300 K": [0.055, 0.42, 4.0, 30], "600 K": [1.2, 1.0, 2.9, 24], "900 K": [4.6, 4.4, 4.0, 21]}, "c": {"300 K": [0.022, 0.17, 1.6, 11], "600 K": [0.34, 0.31, 0.96, 7.3], "900 K": [0.92, 0.89, 1.0, 5.3]}}, "undoped_seebeck_coefficient_microvolt_per_K": {"300 K": -176, "600 K": -115, "900 K": -116}, "undoped_seebeck_coefficient_with_scattering_by_density_of_states_microvolt_per_K": {"300 K": -322, "600 K": -145, "900 K": -109}, "undoped_seebeck_coefficient_by_axis_microvolt_per_K": {"a": {"300 K": -177, "600 K": -125, "900 K": -120}, "c": {"300 K": -172, "600 K": -40, "900 K": -77}}, "undoped_conductivity_over_relaxation_time_1e18_per_ohm_m_s": {"300 K": 0.043, "600 K": 0.96, "900 K": 3.4}, "undoped_conductivity_over_relaxation_time_by_axis_1e18_per_ohm_m_s": {"a": {"300 K": 0.054, "600 K": 1.3, "900 K": 4.7}, "c": {"300 K": 0.022, "600 K": 0.35, "900 K": 0.92}}, "undoped_carriers_of_each_sign_per_cm3": {"300 K": 2.4e+17, "600 K": 7.8e+18, "900 K": 3.5e+19}, "fermi_level_below_the_valence_band_top_eV": {"300 K": [-0.12, -0.06, 0.0, 0.08], "600 K": [-0.22, -0.19, -0.09, 0.05], "900 K": [-0.27, -0.26, -0.18, 0.0]}, "conductivity_mass_in_electron_masses": {"300 K": [0.84, 0.84, 0.89, 1.2], "600 K": [1.3, 1.3, 1.3, 1.5], "900 K": [1.6, 1.6, 1.6, 1.8]}, "seebeck_mass_in_electron_masses": {"300 K": [3.7, 3.7, 3.8, 4.1], "600 K": [3.7, 3.7, 3.7, 3.5], "900 K": [3.4, 3.4, 3.3, 3.2]}, "highest_power_factor_over_relaxation_time_1e10_W_per_m_K2_s": {"300 K": 33, "600 K": 51, "900 K": 60}, "doping_at_that_power_factor_per_cm3": {"300 K": 5e+20, "600 K": 8e+20, "900 K": 1e+21}, "seebeck_coefficient_at_that_power_factor_microvolt_per_K": {"300 K": 159, "600 K": 181, "900 K": 195}, "gap_of_these_bands_eV": 0.21}, "structure": {"origin_choice": 2, "cell": {"a": 3.916, "c": 9.035}, "sites": [["Bi", "2c", 0.25, 0.25, 0.3612], ["Cu", "2a", 0.75, 0.25, 0], ["O", "2b", 0.75, 0.25, 0.5], ["Se", "2c", 0.25, 0.25, 0.8276]], "relaxed_in": "r²SCAN", "starting_structure": "a calculated one from the Materials Project"}, "ground_state": {"method": "r²SCAN", "program": "dft", "energy_above_hull_meV_per_atom": 0, "magnetic_order": "none"}, "notes_on_the_results": {"notes": ["The undoped crystal's own electrons and holes change the coefficient by 10 μV/K or more up to 10¹⁸ per cm³ at 300 K, up to 10²⁰ at 600 K and up to 10²⁰ at 900 K, and the second set's often at heavier doping and lower temperature too. Those values, of which some even have their sign reversed, hang on the gap, and on giving electrons and holes the same relaxation time. r²SCAN usually makes a gap too narrow. HSE06 gives these bands a gap of 0.72 eV.", "The bands have a gap of 0.21 eV, against a gap of 0.56 eV without spin–orbit coupling.", "Within 0.3 eV of their top, the valence bands have maxima at Z (one valley), at a point near k = (0.18, 0.18, 0) (4 valleys, 0.01 eV lower), at a point near k = (0.25, 0, 0.5) (4 valleys, 0.04 eV lower) and at Z (one valley, 0.20 eV lower). Here k is in the reciprocal axes of the conventional cell. Valleys with a barrier of under 15 meV between them count as one. Where two bands cross, the interpolation can make the crossing look like a valley.", "The sums count the calculated bands' states within 1.2 eV of the band edges, with BoltzTraP2's limit on the Fermi function's argument (fd._FD_XMAX) set to 60. For the second set, our script finds the mean squared velocity at each energy in bins of 0.005 meV, on up to eight randomly shifted k-meshes.", "BoltzTraP2 interpolated the bands from 1,071 k-points that symmetry leaves distinct, and misses further points near the edges by about 1 meV. The crystal's lattice planes lie up to 9.0 Å apart, so each k-point near a band edge was put on a line of 16 across the zone, at right angles to those planes. As a check, the sums were repeated with lines of half as many, and with a Fourier series that is smoother from one line to the next, and on a coarser mesh of the interpolated bands, each time with other random shifts. That changes the given tables of Seebeck coefficients and conductivities by 3% or less, with a coefficient's size taken as at least 86 μV/K and at most 500.", "The highest power factor is sought among the dopings of 10¹⁷ to 10²¹ per cm³ that give the coefficient the carriers' own sign, and leave the Fermi level within 0.5 eV of the gap. At 900 K it is still rising at one of those limits."]}, "run_times": {"this_property": ["r²SCAN+SOC single point with band energies, 3 runs (8 atoms, 128 k-points): from 13 s (bands at 40 k-points) to 21 s (bands at 134 k-points) on 16 vCPUs (AMD EPYC), summing to 55 s.", "r²SCAN+SOC single point with band energies, 5 runs (8 atoms, 128 k-points): from 14 s (bands at 3 k-points) to 3.1 min (bands at 204 k-points) on 4 vCPUs, summing to 9.4 min.", "BoltzTraP2, band interpolation and Boltzmann transport, 4 runs (8 atoms, 6 bands): from 24 s to 74 s (both of those: 1,071 irreducible k-points) on 4 vCPUs (AMD EPYC), summing to 2.8 min.", "BoltzTraP2, band interpolation and search for valleys (8 atoms, 6 bands, 264 irreducible k-points): 9 s on 4 vCPUs (AMD EPYC).", "Together these used 64 vCPU-minutes."]}}